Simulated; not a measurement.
{"material": "amorphous B₅₇Si₄₃ at 2.421 g/cm³", "nominal_atomic_percent": {"B": 57.0, "Si": 43.0}, "how_its_cells_were_made": "Learned potentials (NEPs) cooled 6 melts of about 100 atoms (starting temperature 2300 to 2600 K) at 5.1 to 5.8 K/ps, at the stated density. Of several coolings of each, the amorphous one of lowest energy was annealed by the learned potential PET-MAD. The amorphous ones were 6 from NEP89. VASP, in r²SCAN+rVV10 without spin, then relaxed each glass's atoms at 0 K. Springs hindered gas molecules from forming while it was hot. The density is an input. So fast a quench leaves far more dangling bonds than a real film has, and the composition may really crystallise or unmix.", "cell": "Number 1 of 6. One cell's values scatter about the glass's.", "atoms_in_the_cell": {"B": 56, "Si": 42}, "structure": {"method": "A learned potential's quench, last relaxed in r²SCAN+rVV10 by our DFT code.", "cubic_cell_side_angstrom": 10.698, "positions_angstrom": {"B": [[9.95, 7.82, 0.3], [1.57, 7.66, 9.14], [0.89, 10.64, 3.88], [7.84, 1.32, 1.15], [2.79, 8.66, 10.03], [5.5, 3.56, 9.95], [10.08, 9.48, 10.12], [7.65, 5.16, 0.33], [7.14, 2.82, 9.19], [9.74, 5.41, 3.83], [0.28, 5.92, 6.47], [10.03, 10.44, 4.72], [7.93, 1.47, 10.07], [0.55, 10.53, 0.23], [10.57, 8.08, 9.26], [6.9, 8.64, 1.4], [8.0, 1.0, 6.39], [5.46, 7.89, 2.34], [9.56, 5.4, 7.46], [10.3, 4.15, 6.5], [7.36, 9.24, 5.01], [8.56, 3.93, 10.01], [1.16, 9.54, 9.46], [2.86, 8.8, 1.2], [9.91, 9.62, 6.28], [7.04, 7.28, 2.38], [8.86, 4.08, 1.0], [9.07, 8.92, 4.86], [8.78, 1.0, 4.84], [6.61, 2.42, 2.1], [3.76, 2.69, 6.85], [5.94, 4.85, 0.42], [7.2, 0.31, 4.95], [7.19, 4.22, 1.8], [8.59, 4.23, 6.57], [8.28, 2.76, 2.02], [6.94, 4.56, 9.53], [2.28, 10.11, 0.17], [0.51, 6.68, 1.16], [9.04, 2.43, 0.45], [1.67, 7.72, 2.1], [8.4, 8.83, 6.47], [8.4, 10.23, 3.93], [2.44, 8.09, 5.65], [10.02, 9.49, 1.14], [8.69, 10.39, 7.33], [2.4, 2.28, 5.87], [5.44, 3.27, 1.08], [4.32, 9.1, 2.06], [10.6, 8.06, 1.99], [9.25, 4.13, 5.0], [0.4, 6.61, 10.11], [0.25, 4.72, 5.02], [9.73, 0.72, 6.3], [0.3, 6.34, 4.73], [7.1, 10.14, 6.55]], "Si": [[0.25, 1.82, 0.23], [7.32, 2.72, 7.18], [6.76, 8.76, 10.04], [9.47, 7.47, 7.61], [3.66, 2.4, 1.49], [0.55, 2.16, 6.88], [3.66, 5.27, 3.49], [4.56, 6.09, 1.38], [9.79, 7.51, 3.72], [3.67, 0.87, 10.43], [7.44, 5.55, 7.72], [2.07, 7.06, 3.97], [10.3, 4.87, 9.3], [3.8, 3.77, 8.65], [8.26, 10.18, 1.94], [1.95, 6.91, 7.26], [3.99, 9.3, 5.52], [8.07, 7.13, 0.39], [9.15, 2.58, 3.79], [5.66, 4.96, 4.7], [6.0, 1.58, 0.02], [0.55, 1.83, 3.28], [5.23, 9.92, 7.39], [5.44, 2.91, 5.8], [4.07, 6.15, 7.94], [1.95, 3.7, 4.39], [7.55, 5.55, 3.35], [2.66, 0.64, 4.68], [4.2, 0.37, 2.9], [10.46, 4.99, 1.92], [1.55, 3.33, 1.85], [5.94, 1.51, 3.88], [1.2, 9.56, 5.87], [1.65, 0.07, 7.88], [2.44, 6.86, 0.32], [8.46, 10.36, 9.31], [5.74, 8.19, 4.47], [1.28, 3.17, 9.14], [4.6, 8.28, 9.07], [1.15, 9.72, 2.1], [3.81, 1.0, 8.04], [5.75, 6.54, 6.38]]}}, "density": {"method": "It's an input.", "g_per_cm3": 2.42}, "pressure": {"method": "The static pressure at that density, in r²SCAN+rVV10 by our DFT code.", "known_error": "It was within 1.5 GPa of VASP's in 19 films. It depends on the quench, and isn't a prediction of a deposited film's stress.", "gpa": -3.1}, "thermal_conductivity": {"method": "Calculated by the harmonic theory of Allen and Feldman, in r²SCAN+rVV10 without spin, by our plane-wave PAW DFT code. That relaxed the cell's atoms again at its volume, to 0.003 eV/Å, and found its force constants by perturbation theory, at 500 eV and the k-point (¼, ¼, ¼). They were interpolated to 4×4×4 wavevectors. The long-ranged forces of the Born charges are left out in this cell, where the filled and empty levels at that k-point, which may be a defect's, lie within 0.5 eV, and the levels there are smeared by 0.05 eV. A mode's diffusivity sums its couplings to the others by the heat flux, and we gave that sum's delta function a Gaussian's standard deviation of 1.5 meV, which is four spacings of the lower half of the modes. The modes have Bose–Einstein statistics, and the structure is frozen at every temperature. Anharmonicity, the long free paths of sound waves, any electrons' heat and a film's interfaces are left out.", "known_error": "It failed its check, and can read far too low. For 17 films of silicon nitride, silicon and carbon at room temperature, it gave a median 0.7 of the measured value, and 0.4 to 1.0 for eight in ten. It told them apart no better than one constant does. Hydrogenated silicon came out at a third of the measured value, and a bulk diamond-like carbon at under a tenth. Three carbon films read 0.8 to 1.5 at room temperature, and 0.4 to 0.9 at 100 K.", "cautions": ["Some of these results are doubtful; see the notes after them."], "at_300_k_w_per_m_k": 0.792, "along_x_y_and_z_at_300_k_w_per_m_k": [0.804, 0.753, 0.818], "by_temperature_w_per_m_k": {"100 K": 0.4, "150 K": 0.573, "200 K": 0.68, "250 K": 0.748, "300 K": 0.792, "400 K": 0.843, "500 K": 0.87, "600 K": 0.885}, "notes_on_the_results": {"cautions": ["In this cell, halving or doubling the Gaussian changes the value at 100 K by 17%."]}}, "run_times": ["r²SCAN+rVV10 relaxation, perturbation theory and Allen–Feldman sums in our DFT code (98 atoms): 406 s on 16 vCPUs (AMD EPYC)."]}